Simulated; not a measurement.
{"formula": "VCoGe", "space_group": "Pnma", "property": "plasma frequency and Fermi velocity", "method": {"name": "r²SCAN", "program": "The DFT code and BoltzTraP2 26.3.1", "known_error": "In our tests on 28 metals, its plasma frequencies missed the measured ones by 13% in the median and were mostly too high, most of all in the magnets Fe and FeSn, at 1.7 and 2.6 times the measured."}, "notes": ["BoltzTraP2 interpolated the bands from 1400 irreducible k-points. The sums over the Fermi surface are at 300 K, without spin–orbit coupling, averaged over magnetic domains. The plasma frequency is Drude's, unscreened. All electrons are taken to have one mean free path λ, which isn't calculated. Correlations that make electrons heavier are left out.", "These are the figures of the magnetic order that is given, and can change much with that order.", "The remaining notes are on the crystal's structure and ground state.", "r²SCAN puts the magnetic metals Cr, Fe and Co too low in energy beside many of their compounds, so one that has been made can seem unstable, most of all where that element is among its competing phases.", "r²SCAN can give a metal moments that are too large, or that the real one lacks, and can choose the wrong order.", "r²SCAN's large moments on V made several metals' volumes over 5% too large in our tests."], "caution": "Some of these results are doubtful; see the notes after them.", "values": {"plasma_frequency_eV": 0.66, "rms_fermi_velocity_1e5_m_per_s": 1.14, "resistivity_times_mean_free_path_1e-16_ohm_m2": 143, "lowest_plasma_frequency_eV": 0.45, "highest_plasma_frequency_eV": 0.78, "resistivity_times_mean_free_path_along_best_axis_1e-16_ohm_m2": 111, "resistivity_times_mean_free_path_along_worst_axis_1e-16_ohm_m2": 230}, "structure": {"cell": {"a": 5.965, "b": 3.775, "c": 6.912}, "sites": [["V", "4c", 0.0232, 0.25, 0.1863], ["Co", "4c", 0.1481, 0.25, 0.5507], ["Ge", "4c", 0.264, 0.25, 0.8761]], "relaxed_in": "r²SCAN", "starting_structure": "a calculated one from the Materials Project"}, "ground_state": {"method": "r²SCAN", "program": "dft", "energy_above_hull_meV_per_atom": 97, "magnetic_order": "antiferromagnetic"}, "notes_on_the_results": {"notes": ["The plasma frequency is 0.78 eV along b, 0.71 along a and 0.45 along c, with a root mean square of 0.66.", "The resistivity times λ is 111 × 10⁻¹⁶ Ω m² along b, 130 along a and 230 along c, with a harmonic mean of 143.", "In this method it has few carriers, whose number rests on a slight overlap of the bands, so these figures are only rough.", "The remaining notes are on the crystal's structure and ground state.", "The crystal lies 97 meV per atom above another structure of this formula, one from Alexandria in space group F-43m.", "In its magnetic order, a distortion strains the crystal by up to 0.5% and shifts atoms by up to 0.02 Å, which is averaged out in the structure that is given."]}, "run_times": {"this_property": ["r²SCAN single point with band energies, 12 runs (24 atoms, 300 k-points, spin-polarised): from 48 s (bands at 77 k-points) to 2.2 min (bands at 280 k-points) on 16 vCPUs (AMD EPYC), summing to 19 min.", "BoltzTraP2, band interpolation and Boltzmann transport, 4 runs (24 atoms, 20 bands): from 5 s (200 irreducible k-points) to 16 s (1,400 irreducible k-points) on 4 vCPUs (AMD EPYC), summing to 34 s.", "Together these used 5.1 vCPU-hours."]}}